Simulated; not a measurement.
{"fragment": "Mo(CH3)Cl4", "formula": "MoCH3Cl4", "face": "Mo(110)", "about": "Part of a network of reactions for the thermal atomic layer deposition of Mo on itself. The slab was cut from the crystal at rev-vdW-DF2's lattice (a = 3.149 Å), and is 6.7 Å thick, with its lowest 50% of atoms held. In rev-vdW-DF2's tests of this slab with Cl, CO and an adatom, a finer k-mesh than the energies' moved an energy of adsorption by up to 0.03 eV (1.5%), a wider cell (where the site was the same) by 0.02 eV (0.8%), and more held layers by 0.02 eV (0.9%), where the percentages are of those energies' mean size. ", "method": "Plane-wave PAW DFT. rev-vdW-DF2 made the structures and vibrations, from starts that learned potentials proposed, and r²SCAN+rVV10, optB88-vdW and RPBE are single points on those structures. optB88-vdW is close kin to rev-vdW-DF2, so their agreement shows little, and RPBE has no dispersion, so it binds large fragments too weakly. A star marks what is adsorbed. Each fragment is alone in its cell on a clean face, where a film that grows is crowded and rough. Energies are electronic, with no zero-point energy unless they say so. The slab is Mo64, with its lowest 32 atoms held, in a cell of 1.12 nm² by 25 Å, with a dipole correction. Its k-mesh is 2×2 shifted for structures and 3×3 for energies, which are extrapolated from a Gaussian smearing of 0.2 eV. Each energy had a search for lower electronic states. rev-vdW-DF2's also tested for a magnet, and the other methods have spin only where it found one. Free molecules and solids were relaxed in rev-vdW-DF2 too, in cells and meshes of their own, and each method has one cutoff for them and the slab. Atoms count as bonded within 1.22 times the sum of their covalent radii plus 0.1 Å, and hollows of different stacking aren't told apart. Wavenumbers are with the slab held still, so by the reduced mass the stretch of a bond to one of its atoms is too low, by up to about half where that atom is much the lighter.", "search": "The learned potential PET-MAD relaxed 112 starts, which were made by docking it at random sites. It then tried 96 changes to the lowest. Another learned potential relaxed 144 more starts. DFT relaxed 5 of the proposed structures.", "known_errors": ["Against 9 binding energies of H, O and small molecules on Ru, Rh and Ir, derived from measurements, the mean absolute error was 0.33 eV (29% of the mean size) in rev-vdW-DF2, 0.49 (43%) in r²SCAN+rVV10, 0.33 (29%) in optB88-vdW and 0.29 (25%) in RPBE. In rev-vdW-DF2, all of them were too strong. RPBE's error is mostly that of NH₃ and two alkanes, which it binds too weakly or not at all. In rev-vdW-DF2, 7 differences between them of over 0.2 eV (0.61 on average) were 25% off, and 100% had the right sign. So rev-vdW-DF2 missed our pass mark (0.2 eV and 25%, with differences under 50% off and 85% right in sign). Trends between faces are barely tested. No measured case had a halogen, a precursor or a large ligand, or was on Mo or a compound.", "In all 26 whole reactions that were checked against tabulated enthalpies (of metal halides, carbonyls and RuO₄), all four methods put the way from the gaseous precursor to the film too far uphill, by a mean 1.6 to 1.9 eV a molecule (47% to 57% of the mean size). Their spread doesn't show this error, and how it's shared among the steps is unknown.", "A random 75 early fragments were searched again, about three times as hard and from another seed. In rev-vdW-DF2 that found a state over 0.1 eV lower (3% of a mean formation energy) in 6 of them, by at most 0.8 eV. The larger ones among them had had about 50 to 65 starts on PET-MAD, where later ones have 112."], "first_starts_that_became_something_else_on_PET-MAD": {"Mo(CH3)Cl2* + 2 Cl*": 39, "Mo(CH3)Cl* + 3 Cl*": 35, "Mo(CH3)Cl3* + Cl*": 12, "MoCl3* + CH3* + Cl*": 2, "others": 2}, "run_times": ["a search for a fragment's poses with the learned potential PET-MAD (73 atoms): 597 s on 16 vCPUs (AMD EPYC).", "relaxations with a learned potential, and not DFT (73 atoms): 34 s on one shared H100.", "rev-vdW-DF2 relaxation of a slab, 6 runs (64 to 73 atoms): 29 to 1,715 s each on 16 vCPUs (AMD EPYC, Intel Xeon).", "rev-vdW-DF2 single point on a slab, with a search for lower electronic states, 2 runs (64 atoms): 20 to 281 s each on 16 vCPUs (AMD EPYC).", "r²SCAN+rVV10 single point on a slab, with a search for lower electronic states (64 atoms): 166 s on 16 vCPUs (AMD EPYC).", "optB88-vdW single point on a slab, with a search for lower electronic states (64 atoms): 41 s on 16 vCPUs (AMD EPYC).", "RPBE single point on a slab, with a search for lower electronic states (64 atoms): 45 s on 16 vCPUs (AMD EPYC)."]}